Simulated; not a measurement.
{"formula": "CsS2", "space_group": "I-42d", "property": "relaxed structure and formation energy", "method": {"name": "r²SCAN+rVV10", "program": "dft"}, "notes": ["A learned potential took the relaxation's first steps, and DFT finished it. No distortion of lower symmetry was looked for, except any that an order of spins or orbitals brings, so the crystal may be unstable against one.", "The hull is built from a list of measured and predicted phases of these elements, in the same method. Most of those were relaxed by a learned potential and then loosely by DFT, which in a few left the potential's cell as it was.", "A label such as Cs1 counts that element's sites, in the structure's order.", "The formation energy is relative to bcc Cs and orthorhombic S₈.", "Our list of phases has no other structure of this formula, so none was compared.", "The gap in r²SCAN+rVV10 is typically 20 to 30% too narrow, by our tests."], "structure": {"cell": {"a": 11.379, "c": 13.015}, "sites": [["Cs", "8c", 0, 0, 0.168], ["Cs", "8d", 0.2991, 0.25, 0.125], ["S", "16e", 0.0729, 0.2359, 0.3133], ["S", "16e", 0.1043, 0.6604, 0.641]], "relaxed_in": "r²SCAN+rVV10", "before_relaxation": {"source": "a guess, made by putting other elements into another crystal's structure, and relaxing or resizing it with learned potentials", "space_group": "I-42d", "cell": {"a": 11.373, "c": 13.729}, "sites": [["Cs", "8c", 0, 0, 0.1622], ["Cs", "8d", 0.3012, 0.25, 0.125], ["S", "16e", 0.0708, 0.2362, 0.3036], ["S", "16e", 0.1134, 0.6596, 0.6369]]}}, "values": {"formation_energy_eV_per_atom": -0.843, "energy_above_hull_meV_per_atom": 37, "cohesive_energy_eV_per_atom": 3.15, "band_gap_eV": 2.01, "gap_is_direct": true, "least_direct_gap_eV": 2.01, "density_g_per_cm3": 3.11, "volume_Å3_per_atom": 35.11, "magnetic_order": "none", "dimensions_of_bonding": 3, "is_polar": false, "nearest_neighbours_Å": {"S–S": 2.06, "Cs–S": 3.39}, "neighbours": {"Cs1": "8 S (6 at 3.39 to 3.63 and 2 at 4.33 Å) [4 more S at 4.75 to 4.87 Å]", "Cs2": "8 S at 3.50 to 3.78 Å [2 more S at 4.15 Å]", "S1": "1 S at 2.06 Å and 6 Cs (4 at 3.39 to 3.78 and 2 at 4.31 to 4.33 Å)", "S2": "2 S at 2.06 and 2.08 Å (112° apart) and 3 Cs (1 at 3.50, 1 at 3.62 and 1 at 3.63 Å)"}, "lowest_mixture_of_other_formulas": [{"formula": "Cs2S5", "space_group": "P2_12_12_1", "share_of_atoms": 0.583, "formation_energy_eV_per_atom": -0.779, "structure_is_from": "the Materials Project"}, {"formula": "Cs2S3", "space_group": "Cmc2_1", "share_of_atoms": 0.417, "formation_energy_eV_per_atom": -1.021, "structure_is_from": "the Materials Project"}], "energy_above_that_mixture_meV_per_atom": 37}, "notes_on_the_results": {"notes": ["No moments survive from a start with parallel spins.", "The band gap is direct, at Γ."], "on_the_method": {"known_error": "On compounds with a large volume per atom in our tests, it missed measured formation enthalpies by 0.06 eV per atom and volumes by 1.7% on average. Its competing phases and elements may have used any of our builds. Put on one zero, their energies agreed within 0.13 meV per atom in nine of ten, but about one magnetic run in fifty ended in another state."}}, "run_times": {"relaxation_and_ground_state": ["The learned potential PET-MAD, first guess at the structure, which DFT may not use (24 atoms): 13 s on 4 vCPUs (AMD EPYC).", "r²SCAN+rVV10 single point (24 atoms, 16 k-points, spin-polarised): 25 s on 16 vCPUs (Intel Xeon).", "r²SCAN+rVV10 relaxation, 2 runs (24 atoms): 26 s (75 k-points, 2 steps) and 31 s (16 k-points, 9 steps) on 16 vCPUs (Intel Xeon).", "r²SCAN+rVV10 single point with band energies (24 atoms, 16 k-points, bands at 13 k-points): 15 s on 16 vCPUs (Intel Xeon).", "r²SCAN+rVV10 single point with band energies (24 atoms, 16 k-points, bands at 3 k-points): 32 s on 4 vCPUs (Intel Xeon).", "Together these used 29 vCPU-minutes."]}}